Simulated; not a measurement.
{"what": "Modifying a surface, as before an etch: added H, on bare Ir(111)", "coverage": "9 H atoms in the cell, which is 11.8 per nm², or 3/4 for each (1×1) cell of the unreconstructed face", "series": "The coverage changes, through 1, 3, 4, 6, 9, 12 and 18 in the cell.", "method": "Plane-wave PAW DFT in our DFT code, with a smooth cutoff centred on 570 eV, a shifted 4×4 mesh, a dipole correction, and Gaussian smearing of 0.2 eV, extrapolated to zero. Slabs and gases were relaxed in r²SCAN+rVV10. RPBE and rev-vdW-DF2 are single points on the r²SCAN+rVV10 structures and lattice, and of those only rev-vdW-DF2 has dispersion. The cell keeps the untreated lattice, so a modified layer can be strained. Energies have no zero-point, thermal or spin–orbit terms, and none is a barrier. Each slab's energy had a search for lower electronic states, spin-polarised ones included. Each gas is the lowest of a few shapes, in each functional's own lowest spin, which needn't be the measured ground state.", "starting_surface": "Ir₆₀, over 76.4 Å². The slab was cut from the bulk crystal, with 5 atomic layers. The lowest 2 are held at the bulk's places.", "search": "Basin hopping with short anneals, on the learned potentials PET-MAD-XS and PET-MAD-S (1.6), which have no spin, tried 11,848 structures, with the added atoms on the surface, in its bonds and beneath it. The lowest structures with other added elements were also tried here, first on a learned potential. The structure shown was missed by this coverage's own search, and made from the lowest with another element in the added one's place. The surface's own atoms could move, but none was added or lost. A structure didn't count if a molecule had come off (but for a hydride that hydrogen bonds hold), if two like added atoms had bonded, if one lay among the held atoms, or if it stood over 6 Å above the starting top. DFT calculated 17 of them and relaxed 9, with PET-MAD-S choosing the optimiser's steps. DFT ranked them without spin, apart from the few that had a search for lower states. The lowest in this cell needn't be the real surface's form, nor one that it can reach.", "known_errors": "This kind's check against measurements passed for structures, and missed for energies and levels. In r²SCAN+rVV10, 25 bond lengths of adatoms on metals, Si and Ge were off by a mean 1.3% (0.03 Å), and the commonest site was right in all 30 layers, though for I on Ni(100) the lowest structure was a rebuilt one, and not the measured overlayer. It overbound H, O, Cl and I on metals by a mean 12% of the bond to the free atom (0.41 eV in 14 cases, against a mark of 8%), and by 28% in the four with a halogen. On those 14, rev-vdW-DF2 erred by 12% and RPBE by 5%. They take the lowest calculated coverage, which can be below the measured one. In r²SCAN+rVV10, eight changes of a work function, ionisation energy or electron affinity were off by a mean 38% (0.51 eV, against a mark of 25%), and 11 of 12 measured signs were right. The largest error was 87% (2.6 eV), for O on diamond, where the search found a rebuilt layer that the real surface needn't have. Against nine measured enthalpies of reactions among main-group gases, the bare electronic energies were off by a mean 2% (0.16 eV) in r²SCAN+rVV10, 8% in RPBE, 5% in rev-vdW-DF2 and 2% in HSE06. Against four of tungsten's fluorides, which also lack spin–orbit coupling, r²SCAN+rVV10 overbound by a mean 7% (0.9 eV). Removal energies haven't been checked against measurements, and aren't etch rates. They can jump by several eV between coverages, with how well the hole heals. Of about 1,600 whose remaining atoms another calculation also reached, a fifth were over 10% lower with the rest in its lowest known form. RPBE's removal energies can be far below the others'. In one test each on Si, TiN and HfO₂, relaxing the slabs in RPBE at its own volume raised them by 1, 5 and 19% (up to 0.65 eV), which closed under a fifth of that difference. A second search, twice as hard and from another seed, ended over 0.05 eV a cell above or below the first in 3 of 78 plain overlayers, and in 33 of 76 rebuilt layers. Those 33 differed by a median 3% of the mean reaction energy (0.04 eV), and four by over 10%. On the same structures and one k-point, VASP differed from our DFT code by a mean 0.7% in both 173 reaction energies (0.01 eV) and 100 removal energies (0.03 eV).", "lowest_structure_in_r²SCAN+rVV10": "The added atoms lie on the surface, and break none of its back bonds.", "reaction_energies_eV (negative is downhill)": [{"reaction": "1/2 H₂(g) → H(surface)", "mean_from_the_starting_surface": {"r²SCAN+rVV10": -0.57, "RPBE": -0.31, "rev-vdW-DF2": -0.46}, "methods_on_its_sign": "they agree", "mean_from_6_to_9_in_the_cell": {"r²SCAN+rVV10": -0.51, "RPBE": -0.23, "rev-vdW-DF2": -0.4}}, {"reaction": "H(g) → H(surface)", "mean_from_the_starting_surface": {"r²SCAN+rVV10": -2.91, "RPBE": -2.6, "rev-vdW-DF2": -2.89}, "methods_on_its_sign": "they agree"}], "taking_off_an_atom": {"about": "The energy to take one atom of the surface into the gas, alone or with ligands from within 5 Å. PET-MAD-S ranked up to 12 unlike atoms that have enough within that reach, mostly with only their own and the nearest others, and DFT relaxed what the easiest of those left behind. That had no further search, so each value is an upper bound on its reaction's energy in this cell. A lone atom was taken from a modified site. Bonds and moves are net changes, since a like atom can drop into the hole. Only these products were tried.", "from_this_surface": [{"leaves_as": "IrH(g)", "its_unpaired_electrons_in_r²SCAN+rVV10": 2, "energy_eV": {"r²SCAN+rVV10": 8.22, "RPBE": 6.69, "rev-vdW-DF2": 8.09}, "methods_on_the_sign": "they agree", "bonds_cut": {"Ir–Ir": 9}, "net_bonds_gained_by_the_rest": {"Ir–H": 4}, "its_ligands": "It had 1 of its 1 ligand already.", "atoms_tried": 3, "largest_move_of_the_rest_Å": 1.82}], "from_the_starting_surface": [{"leaves_as": "Ir(g)", "its_unpaired_electrons_in_r²SCAN+rVV10": 3, "energy_eV": {"r²SCAN+rVV10": 9.39, "RPBE": 8.04, "rev-vdW-DF2": 9.35}, "methods_on_the_sign": "they agree", "bonds_cut": {"Ir–Ir": 9}, "atoms_tried": 1, "largest_move_of_the_rest_Å": 0.05}]}, "the_modified_layer": {"about": "All in r²SCAN+rVV10, as means over each group. For the surface's own atoms, two numbers are the values before and after the modification. Bonds are judged by distance. A back bond joins two of the starting surface's atoms, other than H and terminal groups, and counts as broken once it's 25% longer or another atom has gone into it. ICOHP (more negative for a stronger covalent bond, and not a bond energy) and the bond order ICOBI come from our DFT code's own, still provisional projection, and compare only between bonds of the same elements. Bader's charges are left out where their basins are in doubt. Löwdin's depend on the projection, and show only trends.", "added_atoms": [{"atoms": "9 H, bonded to 1 Ir", "height_over_those_Å": 1.58, "Bader_charge_e": -0.05, "Löwdin_charge_e": -0.07, "H–Ir": {"length_Å": 1.584, "ICOHP_eV": -3.77, "ICOBI": 0.63}}], "lowest_and_highest_added_atom_over_the_starting_top_Å": [1.62, 1.63], "mean_distance_to_the_nearest_like_added_atom_Å": {"H": 2.69}, "the_surface's_atoms": [{"atoms": "9 Ir, bonded to 1 H of the added atoms", "rise_Å": 0.04, "Bader_charge_e": [-0.07, 0.05], "change_of_Löwdin_charge_e": 0.1, "back_bonds_an_atom": {"before": 9.0, "kept": 9.0}, "kept_back_bonds": {"to": "Ir", "length_Å": [2.699, 2.71], "ICOHP_eV": [-1.53, -1.43], "ICOBI": [0.277, 0.244]}}], "broken_back_bonds_in_the_cell": 0}, "levels_eV": {"work_function_before_and_after": {"r²SCAN+rVV10": [5.65, 5.56], "RPBE": [5.36, 5.29], "rev-vdW-DF2": [5.77, 5.59]}, "its_change": {"r²SCAN+rVV10": -0.09, "RPBE": -0.07, "rev-vdW-DF2": -0.18}}, "other_structures": {"others_that_r²SCAN+rVV10_relaxed_to_within_0.01_to_0.2_eV_a_cell": 0, "some_with_other_sites_or_bonds (which needn't be the next lowest)": [{"r²SCAN+rVV10_energy_above_this_one_eV_a_cell": 0.5, "added_atoms": "5 H bonded to 1 Ir; 4 H bonded to 3 Ir, in an fcc hollow. Broken bonds of the surface's own: 0."}, {"r²SCAN+rVV10_energy_above_this_one_eV_a_cell": 0.73, "added_atoms": "5 H bonded to 3 Ir, in an fcc hollow; 4 H bonded to 1 Ir. Broken bonds of the surface's own: 0."}, {"r²SCAN+rVV10_energy_above_this_one_eV_a_cell": 1.49, "added_atoms": "5 H bonded to 1 Ir; 4 H bonded to 3 Ir. Broken bonds of the surface's own: 24. New ones: 24."}]}, "structure": {"about": "Relaxed in r²SCAN+rVV10, in Cartesian Å, and without its 36 deepest atoms.", "cell": [[9.391, 0.0, 0.0], [-4.695, 8.133, 0.0], [0.0, 0.0, 28.0]], "added": ["H 3.90 6.75 12.43", "H -0.73 4.07 12.43", "H 3.89 1.40 12.43", "H 6.24 5.41 12.42", "H 1.57 0.03 12.42", "H 1.57 8.11 12.42", "H -0.76 1.38 12.42", "H 6.24 2.73 12.42", "H -0.76 6.77 12.42"], "others": ["Ir 3.90 6.76 10.85", "Ir -0.76 4.07 10.85", "Ir 3.90 1.37 10.85", "Ir 6.25 5.42 10.83", "Ir 1.57 0.01 10.83", "Ir -0.77 1.36 10.83", "Ir 1.57 8.12 10.83", "Ir 6.25 2.72 10.83", "Ir -0.77 6.77 10.83", "Ir 1.57 2.73 10.77", "Ir 1.57 5.41 10.77", "Ir 3.90 4.07 10.77", "Ir -3.91 6.78 8.64", "Ir -1.57 5.42 8.64", "Ir 5.48 1.35 8.64", "Ir 7.83 0.00 8.64", "Ir 7.82 2.71 8.64", "Ir -1.56 8.13 8.64", "Ir 0.78 4.07 8.63", "Ir 3.13 2.71 8.63", "Ir 3.13 5.43 8.63", "Ir 5.49 4.07 8.63", "Ir 0.78 6.79 8.63", "Ir 0.78 1.34 8.63"]}, "run_times": ["r²SCAN+rVV10 relaxation of the starting surface in our DFT code, with other functionals' single points (60 atoms): 1,848 s on 16 vCPUs (AMD EPYC).", "r²SCAN+rVV10 relaxations of a gas in our DFT code, with other functionals' single points, 4 runs (1 to 2 atoms): 29 to 1,211 s each on 8 vCPUs (AMD EPYC).", "relaxations with the treatment undone, on the learned potential PET-MAD-S (1.6): 17 s on 32 vCPUs (AMD EPYC 9755).", "r²SCAN+rVV10 relaxations of the surfaces that products leave behind, in our DFT code, with other functionals' single points, 2 runs (59 to 67 atoms): 1,623 to 1,747 s each on 32 vCPUs (AMD EPYC, Intel Xeon).", "basin hopping on the learned potentials PET-MAD-XS and PET-MAD-S (1.6), 2 runs (69 atoms): 1,039 to 1,290 s each on 16 vCPUs (AMD EPYC).", "r²SCAN+rVV10 relaxations of a coverage's candidates in our DFT code, with other functionals' single points, 2 runs (69 atoms): 1,327 to 3,174 s each on 32 vCPUs (AMD EPYC).", "relaxations with a learned potential, and not DFT (69 atoms): 1 s on one shared H100.", "a look for atoms to remove, on the learned potential PET-MAD-S (1.6): 43 s on 32 vCPUs (AMD EPYC 9755)."]}